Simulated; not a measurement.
{"formula": "LaErO3", "space_group": "Pnma", "property": "electronic permittivity and Born charges", "method": {"name": "HSE06 perturbation theory, with the ions held, on the structure from r²SCAN", "program": "our DFT code", "known_error": "In our tests of HSE06 on 19 crystals without moments, the electronic permittivity was typically 2% from the measured one, and at worst 35% too low, but no tested crystal had 4f in the core."}, "notes": ["The indices and the reflectance, at normal incidence, hold well below the gap and above the vibrations, and the polarisability is by Clausius and Mossotti's relation. A single permittivity is a mean over directions, and the single index and the reflectance follow from the mean electronic permittivity. The principal indices are listed lowest first, and the birefringence is their spread.", "Tensors have x along a and y in the plane of a and b, and a Born tensor is that of the atom at its site's listed position, with a row for each direction of the field. An element's sites are numbered in the structure's order.", "The structure's stability wasn't tested in HSE06.", "The remaining notes are on the crystal's structure and ground state.", "Er is calculated as trivalent, with its 4f electrons held in the core, so their moment and levels are left out. Its PAW file is pslibrary's, regenerated with an added f projector that was set by agreement with VASP.", "The gap in r²SCAN is usually too narrow, but the 4f levels that are left out, above all Pr's and Tb's, can really lie inside a wide gap, and make the real one narrower still."], "caution": "Some of these results are doubtful; see the notes after them.", "structure": {"cell": {"a": 6.045, "b": 8.436, "c": 5.848}, "sites": [["La", "4c", 0.0491, 0.25, 0.4851], ["Er", "4a", 0, 0, 0], ["O", "4c", 0.4458, 0.25, 0.6242], ["O", "8d", 0.195, 0.566, 0.6932]], "relaxed_in": "r²SCAN", "starting_structure": "a measured one from the Crystallography Open Database"}, "values": {"electronic_permittivity": 4.02, "refractive_index": 2.01, "principal_refractive_indices": [1.976, 2.013, 2.028], "birefringence": 0.052, "reflectance_below_the_gap": 0.112, "electronic_polarisability_Å3_per_formula_unit": 8.93, "electronic_permittivity_tensor": [[4.05, 0, 0], [0, 3.9, 0], [0, 0, 4.11]], "born_charges_e": [{"site": "La", "mean": 4.04, "tensor": [[4.14, 0, 0.15], [0, 3.7, 0], [0.34, 0, 4.29]]}, {"site": "Er", "mean": 3.84, "tensor": [[3.85, -0.17, 0.2], [-0.11, 3.79, 0.24], [0.07, 0.07, 3.89]]}, {"site": "O1", "mean": -2.65, "tensor": [[-2.29, 0, -0.44], [0, -2.83, 0], [-0.47, 0, -2.84]]}, {"site": "O2", "mean": -2.62, "tensor": [[-2.85, 0.26, 0.25], [0.32, -2.33, 0.11], [0.23, 0.1, -2.67]]}]}, "ground_state": {"method": "r²SCAN", "program": "our DFT code", "energy_above_hull_meV_per_atom": 4, "magnetic_order_without_4f_moments": "none"}, "notes_on_the_results": {"notes": ["The field's k-mesh was a little too coarse. So HSE06's response is corrected by two thirds of the change that r²SCAN shows from that mesh to a converged one, since HSE06's electronic permittivity changed by about that share in our tests. Uncorrected, the mean electronic permittivity is 3.98.", "The remaining notes are on the crystal's structure and ground state.", "Learned potentials relaxed some other structures of this formula and put them higher, and DFT didn't calculate them, so one may still be lower."]}, "run_times": {"this_property": ["Our DFT code, HSE06 single point (20 atoms, 8 k-points): 50 s on 16 vCPUs (AMD EPYC).", "Our DFT code, HSE06 DFPT permittivity and Born charges with their ground state (20 atoms, 8 k-points): 7.5 min on 16 vCPUs (AMD EPYC).", "Our DFT code, r²SCAN DFPT permittivity and Born charges with their ground state (20 atoms, 8 k-points): 97 s on 4 vCPUs (AMD EPYC).", "Our DFT code, r²SCAN DFPT permittivity and Born charges with their ground state (20 atoms, 36 k-points, 144-point k-mesh for the field's response in a reduced basis): 2.1 min on 16 vCPUs (AMD EPYC).", "Together these used 2.9 vCPU-hours."]}}